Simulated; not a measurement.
{"formula": "Cu3O2(BO3)", "space_group": "P2_1/c", "property": "electronic permittivity and Born charges", "method": {"name": "HSE06 perturbation theory, with the ions held, on the structure from r²SCAN, in its magnetic order", "program": "dft", "known_error": "In our tests of HSE06 on 15 magnetic insulators, beside four in which it gave no value or didn't finish, the electronic permittivity was typically 6% from the measured one, and no crystal's mean error was much over 10%, except in two compounds of Eu, whose values were 20 and 51% too high."}, "notes": ["The indices and the reflectance, at normal incidence, hold well below the gap and above the vibrations, and the polarisability is by Clausius and Mossotti's relation. A single permittivity is a mean over directions, and the single index and the reflectance follow from the mean electronic permittivity. The principal indices are listed lowest first, and the birefringence is their spread.", "Tensors have x along a and y in the plane of a and b, and a Born tensor is that of the atom at its site's listed position, with a row for each direction of the field. An element's sites are numbered in the structure's order.", "The structure's stability wasn't tested in HSE06.", "The remaining notes are on the crystal's structure and ground state.", "r²SCAN can choose the wrong magnetic order, or give one to a crystal that really has none."], "caution": "Some of these results are doubtful; see the notes after them.", "structure": {"cell": {"a": 3.238, "b": 11.666, "c": 9.705, "beta": 101.54}, "sites": [["Cu", "2a", 0, 0, 0], ["Cu", "2d", 0.5, 0, 0.5], ["Cu", "4e", -0.0069, 0.2192, 0.4934], ["Cu", "4e", 0.509, 0.6157, 0.262], ["B", "4e", 0.4797, 0.6371, 0.7442], ["O", "4e", -0.1156, 0.0767, 0.3947], ["O", "4e", 0.0459, 0.1439, 0.0909], ["O", "4e", 0.475, 0.7388, 0.6716], ["O", "4e", 0.4325, 0.537, 0.6669], ["O", "4e", 0.4712, 0.1385, 0.6131]], "relaxed_in": "r²SCAN", "starting_structure": "a calculated one from the Materials Project"}, "values": {"electronic_permittivity": 6.68, "refractive_index": 2.59, "principal_refractive_indices": [1.909, 2.434, 3.238], "birefringence": 1.329, "reflectance_below_the_gap": 0.196, "electronic_polarisability_Å3_per_formula_unit": 14.0, "electronic_permittivity_tensor": [[5.85, 0, 3.2], [0, 5.92, 0], [3.2, 0, 8.28]], "born_charges_e": [{"site": "Cu1", "mean": 2.42, "tensor": [[1.76, 1.04, 1.32], [0.12, 1.67, 0.46], [0.79, 1.7, 3.81]]}, {"site": "Cu2", "mean": 2.01, "tensor": [[1.48, 0.26, 0.22], [0.32, 2.21, -0.16], [-1.14, 0.3, 2.35]]}, {"site": "Cu3", "mean": 2.1, "tensor": [[1.75, 0.76, 0.61], [0.09, 2.04, 0.59], [0.35, 1.1, 2.52]]}, {"site": "Cu4", "mean": 1.91, "tensor": [[2.01, -0.58, -0.01], [0.15, 1.88, -0.24], [0.79, -0.69, 1.84]]}, {"site": "B", "mean": 2.31, "tensor": [[0.66, -0.76, -0.34], [0.14, 3.8, -0.21], [-0.25, -0.89, 2.47]]}, {"site": "O1", "mean": -1.22, "tensor": [[-1.09, -0.5, -0.14], [-0.37, -0.93, 0.1], [0.29, -0.08, -1.63]]}, {"site": "O2", "mean": -2.09, "tensor": [[-1.86, -0.05, -1.05], [0.26, -1.56, 0.53], [-1.05, 0.17, -2.86]]}, {"site": "O3", "mean": -1.66, "tensor": [[-0.87, 0.45, 0.31], [-0.3, -2.84, 0.28], [0.11, 0.89, -1.26]]}, {"site": "O4", "mean": -1.73, "tensor": [[-1.02, 1.18, 0.01], [0.06, -2.64, -0.51], [-0.17, 0.97, -1.52]]}, {"site": "O5", "mean": -1.84, "tensor": [[-1.21, -0.11, -0.16], [0.23, -1.68, -0.11], [0.12, -0.33, -2.63]]}]}, "ground_state": {"method": "r²SCAN", "program": "dft", "energy_above_hull_meV_per_atom": 28, "magnetic_order": "antiferromagnetic"}, "notes_on_the_results": {"notes": ["Where the gap without exact exchange is narrow or closed, as it is here, HSE06's electronic permittivity can be far off.", "The remaining notes are on the crystal's structure and ground state.", "The crystal's relaxation moved far from the starting structure.", "Without a U, the gap in r²SCAN of a compound with moments on an open d shell can be several times too narrow."]}, "run_times": {"this_property": ["HSE06 single point (36 atoms, 28 k-points, spin-polarised): 86 s on 16 vCPUs (AMD EPYC).", "HSE06 DFPT permittivity and Born charges with their ground state (36 atoms, 28 k-points, further k-points of its own for the field's response, spin-polarised): 35 min on 32 vCPUs (AMD EPYC).", "Together these used 19 vCPU-hours."]}}